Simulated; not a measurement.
{"formula": "Nd2Rh2In", "space_group": "P4/mbm", "property": "electric field gradients and quadrupole couplings", "method": {"name": "r²SCAN", "program": "our DFT code", "known_error": "In our tests on 74 crystals, 83 quadrupole couplings of various elements lay typically 10% from the measured ones, and within 25% four times in five, though small ones can be far off."}, "notes": ["The gradients are for atoms at rest. Vzz is the tensor's principal value of largest size. A coupling is the size of eQVzz/h, for the isotope's tabulated quadrupole moment Q (Stone, IAEA, INDC(NDS)-0833, 2021).", "Spin–orbit coupling is left out, which can move the gradients at and beside In. In our tests it moved some heavy elements' by next to nothing, and Bi's in Bi₂Se₃ by over half.", "In our tests on five metals of lanthanides with 4f in the core, each relaxed in both codes, our DFT code's and VASP's gradients at atoms other than the lanthanide and Pt differed by up to a quarter, and small ones and their asymmetries by more.", "Any hyperfine field from the 4f moments of Nd is left out.", "The remaining notes are on the crystal's structure and ground state.", "A real form can lie above another if it is made at high pressure or temperature. DFT can also misrank two forms, as r²SCAN puts rutile above anatase, and hcp Co above bcc.", "Nd is calculated as trivalent, with its 4f electrons held in the core, so their moment and levels are left out. Its PAW file is pslibrary's, regenerated with an added f projector that was set by agreement with VASP."], "caution": "Some of these results are doubtful; see the notes after them.", "values": {"sites": {"Nd": {"Vzz_1e21_V_per_m2": null}, "Rh": {"Vzz_1e21_V_per_m2": 8.14, "asymmetry": 0.09}, "In": {"Vzz_1e21_V_per_m2": 6.8, "asymmetry": 0.0, "Vzz_axis": "along c", "isotope": "115In", "quadrupole_coupling_size_MHz": 127, "highest_NQR_line_MHz": 21.2}}}, "structure": {"cell": {"a": 7.533, "c": 3.979}, "sites": [["Nd", "4g", 0.1733, 0.6733, 0], ["Rh", "4h", 0.3702, 0.8702, 0.5], ["In", "2b", 0, 0, 0.5]], "relaxed_in": "r²SCAN", "starting_structure": "a calculated one from the Materials Project"}, "ground_state": {"method": "r²SCAN", "program": "our DFT code", "energy_above_hull_meV_per_atom": 25, "magnetic_order_without_4f_moments": "none"}, "notes_on_the_results": {"notes": ["In 10²¹ V/m², Vzz comes out as −9.23 (asymmetry 0.15) at Nd. That isn't given as a value, since the 4f electrons are frozen as a round shell, which leaves out their own gradient.", "By Löwdin's projections, In's p orbital along the axis of Vzz holds 0.71 electrons, and the two across it 0.75 each on average. These counts move charge from anions to cations, so they compare only between sites with like neighbours, and to about 0.03 electron. In our tests an imbalance of under 0.2 electron followed the gradient poorly.", "At Rh, a coarser mesh of k-points may change the gradient by up to a quarter, or by 0.04 × 10²¹ V/m² where it is small.", "The remaining notes are on the crystal's structure and ground state.", "The crystal lies 25 meV per atom above another structure of this formula, one from Alexandria in space group Immm."]}, "run_times": {"this_property": ["Our DFT code, r²SCAN single point with electric field gradients (10 atoms, 1,782 k-points): 19 s on 16 vCPUs (AMD EPYC).", "Our DFT code, r²SCAN single point with electric field gradients (10 atoms, 792 k-points): 33 s on 4 vCPUs (AMD EPYC).", "Our DFT code, r²SCAN single point (10 atoms, 400 k-points): 29 s on 4 vCPUs (AMD EPYC).", "Together these used 9.2 vCPU-minutes."]}}